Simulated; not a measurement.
{"title": "PH₂C(CH₃)₃(g) → PHC(CH₃)₃* + H*, at the two atoms of one dimer (bare Ge and bare Ge) on Ge(001)-2×1", "sort": "dissociative adsorption", "process": "epitaxy on Ge from the vapour, or its doping, pretreatment or contamination", "equation": "PH₂C(CH₃)₃(g) → PHC(CH₃)₃* + H*", "surface": "Ge(001)-2×1: rows of dimers, eight to a cell. It is clean. The site is the two atoms of one dimer (Ge and Ge), which are bare. In the equation, * marks a group on the surface.", "molecules": ["tert-butylphosphine"], "series": [{"series": "dissociative adsorption, as the reaction changes (crystal: Ge; face: (001)-2×1; cover of the other sites: none; at the two atoms of one dimer (bare Ge and bare Ge))", "what_changes": "the reaction", "here": "PH₂C(CH₃)₃(g) → PHC(CH₃)₃* + H*"}, {"series": "dissociative adsorption, as the crystal changes (reaction: PH₂C(CH₃)₃(g) → PHC(CH₃)₃* + H*; face: (001)-2×1; cover of the other sites: none; site: the two atoms of one dimer)", "what_changes": "the crystal", "here": "Ge, at the two atoms of one dimer (bare Ge and bare Ge)"}, {"series": "dissociative adsorption, as the face changes (reaction: PH₂C(CH₃)₃(g) → PHC(CH₃)₃* + H*; crystal: Ge; cover of the other sites: none)", "what_changes": "the face", "here": "(001)-2×1, at the two atoms of one dimer (bare Ge and bare Ge)"}, {"series": "dissociative adsorption, as the cover of the other sites changes (reaction: PH₂C(CH₃)₃(g) → PHC(CH₃)₃* + H*; crystal: Ge; face: (001)-2×1; at the two atoms of one dimer (bare Ge and bare Ge))", "what_changes": "the cover of the other sites", "here": "none"}, {"series": "dissociative adsorption, as the site changes (reaction: PH₂C(CH₃)₃(g) → PHC(CH₃)₃* + H*; crystal: Ge; face: (001)-2×1; cover of the other sites: none)", "what_changes": "the site", "here": "at the two atoms of one dimer (bare Ge and bare Ge)"}], "method": {"slab": "The slab has 7 atomic layers, and was built at the bulk's r²SCAN+rVV10 lattice constants. Its lowest two layers are held, as is the underside's ending of H. The top's reconstruction and cover were chosen, and weren't tested against others. For this record DFT relaxed all but the 64 held atoms of the slab's 144 (Ge₁₁₂H₃₂), in a periodic cell of 16.00 by 16.00 Å at 90° (2.56 nm²) that is 27.5 Å high.", "dft": "Plane-wave PAW DFT in our DFT code, with a cutoff of 510 eV (around which the plane waves fade out), the single k-point (0.25, 0.25), Gaussian smearing of 0.02 eV and a dipole correction. Each gas is one molecule in a box, at the same cutoff. Structures were converged on r²SCAN+rVV10's own forces, to 0.03 eV/Å unless a doubt says otherwise, by our optimiser, in which a learned potential only chooses the next point. Each energy is then a single point with a search for lower electronic states, magnetic ones included. The values in HSE06-D3(BJ), rev-vdW-DF2 and RPBE are such single points on r²SCAN+rVV10's structures, and not those methods' own minima or saddles. RPBE has no dispersion term, so can put a state that dispersion binds, as it does a large adsorbed molecule, far too high.", "search": "Paths were searched with the potential PET-MAD (PET-MAD-S 1.6, learned from r²SCAN without spin), with D3(BJ) added. From 2 choices of reacting atoms it relaxed 224 poses with the bonds half made, tried to climb from 32 of them to saddles, and drove the bonds from 20 other starts, and found 50 paths, repeats included. Some of those tries were on this slab with its other bare atoms of group IV capped by H, since the potential can let them catch the fragments. A saddle from there was only a first guess on the bare slab. 3 of the lowest paths were then tried in DFT. The record gives one that runs downhill from the gas if there is one, and otherwise the lowest, preferring those without side reactions. Each saddle has a negative curvature in DFT, and was followed down on both sides. A lower path, or another reaction altogether, may exist. Any barrier between the gas and the path's start wasn't searched for in DFT.", "zero_point_terms": "They are harmonic, from the vibrations of 10 atoms at and around the reacting bonds, with all the others held. Each is for r²SCAN+rVV10's own states, and needn't suit a method whose value is between others. None is given for a value whose free molecule isn't wholly among those atoms.", "warnings": "The optimiser's points go through the program's interface for dynamics, which can warn of a trajectory's energy whenever the search jumps to an unrelated structure. A real change of electronic state at a given structure shows against its single point, and is then listed as a doubt."}, "known_errors": ["This sort of step missed our check against measurements. Against 3 measured activation energies of hydrides' and HCl's sticking on Si(001) and Ge(001), with zero-point terms added and the lowest of our mechanisms for each, r²SCAN+rVV10 was off by 0.33 eV on average (98% of their mean size), and too low in each. On the same structures the error was 0.26 eV (77%) in HSE06-D3(BJ), 0.21 eV (62%) in rev-vdW-DF2, 0.19 eV (57%) in RPBE. An apparent activation energy of sticking is only a rough measure of the saddle's energy from the gas.", "In 94 random steps of this kind, a second search with two to four times the tries found a path more than 0.1 eV lower, or one with no barrier, in 6, where barriers averaged 1.0 eV. Six slower ones hadn't ended, and neither search can find a mechanism that wasn't among its routes.", "On our structures, mostly of non-metals, VASP's single points repeated 133 of r²SCAN+rVV10's barriers to 0.008 eV on average (1% of their mean size), and 159 reaction energies to 0.012 eV (1%). A finer k-mesh moved such values by under 0.01 eV on average (under 1%), and by 0.17 eV at most.", "Energies are electronic ones, extrapolated to no smearing, with no zero-point, thermal or entropy terms and no spin–orbit coupling. They hold for this slab and coverage, and the slab's size wasn't varied for this case."], "reacting_bonds": {"site_and_mechanism": "PHC(CH₃)₃ goes to a surface Ge atom and H to the other", "bonds_to_form": ["P145–Ge11", "H159–Ge12"], "bonds_to_break": ["P145–H159"]}, "outcome": "One saddle was found on the path.", "values": [{"quantity": "barrier", "definition": "The energy of the saddle less that of the path's start.", "eV": {"r²SCAN+rVV10": 0.89, "HSE06-D3(BJ)": 1.01, "rev-vdW-DF2": 0.87, "RPBE": 0.79}, "agreement": "The slab's 3 methods with dispersion span 0.14 eV, or 16% of r²SCAN+rVV10's value.", "zero_point_term_to_add_eV": {"r²SCAN+rVV10": -0.11}}, {"quantity": "saddle's energy from the gas", "definition": "The energy of the saddle less that of the reactants apart. It's negative where the saddle lies below the gas's level.", "eV": {"r²SCAN+rVV10": -0.66, "HSE06-D3(BJ)": -0.68, "rev-vdW-DF2": -0.37, "RPBE": 0.4}, "agreement": "The slab's 3 methods with dispersion agree on the sign, and span 0.31 eV, or 47% of r²SCAN+rVV10's value. RPBE, without dispersion, has the opposite sign to r²SCAN+rVV10."}, {"quantity": "reverse barrier", "definition": "The energy of the saddle less that of the path's end.", "eV": {"r²SCAN+rVV10": 1.09, "HSE06-D3(BJ)": 1.15, "rev-vdW-DF2": 0.97, "RPBE": 0.89}, "agreement": "The slab's 3 methods with dispersion span 0.18 eV, or 17% of r²SCAN+rVV10's value.", "zero_point_term_to_add_eV": {"r²SCAN+rVV10": -0.06}}, {"quantity": "adsorption energy", "definition": "The energy of the path's start less that of the reactants apart. It's negative where the gas binds. In that state Ge11–P145 formed already, though none of the step's bonds has parted. Only places near the reacting sites were searched.", "eV": {"r²SCAN+rVV10": -1.55, "HSE06-D3(BJ)": -1.69, "rev-vdW-DF2": -1.24, "RPBE": -0.39}, "agreement": "The slab's 3 methods with dispersion agree on the sign, and span 0.45 eV, or 29% of r²SCAN+rVV10's value. RPBE, without dispersion, has the same sign as r²SCAN+rVV10."}, {"quantity": "reaction energy", "definition": "The energy of the path's end less that of the reactants apart. It's negative where the step releases energy. The product is the minimum in which this path ends, and may not be the lowest.", "eV": {"r²SCAN+rVV10": -1.75, "HSE06-D3(BJ)": -1.84, "rev-vdW-DF2": -1.34, "RPBE": -0.49}, "agreement": "The slab's 3 methods with dispersion agree on the sign, and span 0.50 eV, or 29% of r²SCAN+rVV10's value. RPBE, without dispersion, has the same sign as r²SCAN+rVV10."}, {"quantity": "reaction energy to the lowest product found", "definition": "The same equation's energy, to the lowest product of a separate search over sites and conformers, which a learned potential proposed and DFT relaxed. No path to that product was calculated. This case's series take this value. Its route or site, before it relaxed: PHC(CH₃)₃ goes to a surface Ge atom and H to the other. In it Ge11 is bonded to H159, Ge23, Ge27 and Ge12; Ge12 is bonded to P145, Ge28, Ge24 and Ge11; P145 is bonded to H160, C146 and Ge12; H159 is bonded to Ge11.", "eV": {"r²SCAN+rVV10": -1.84, "HSE06-D3(BJ)": -1.92, "rev-vdW-DF2": -1.42, "RPBE": -0.53}, "agreement": "The slab's 3 methods with dispersion agree on the sign, and span 0.50 eV, or 27% of r²SCAN+rVV10's value. RPBE, without dispersion, has the same sign as r²SCAN+rVV10."}], "rate_constants": {"about": "log₁₀ of rates in s⁻¹ over one saddle at one site, by harmonic transition-state theory. Each takes its method's energies, and r²SCAN+rVV10's quantum vibrations of the atoms that the zero-point terms cover, with those under 50 cm⁻¹ raised to that. The spread is that of the methods with dispersion. It isn't the whole error, since tunnelling, other paths, anharmonic motion and the other atoms' entropy are left out. None is given where a barrier is too low for the theory, or from a molecule that the method binds by under 3kT. They haven't been checked against measurements, and aren't rates of growth or etching.", "tables": [{"of": "From the path's start over the saddle. The molecule can desorb instead, so this doesn't rank gases by how readily they react.", "rates": [{"celsius": 300, "log10_per_second": {"r²SCAN+rVV10": 5.8, "HSE06-D3(BJ)": 4.8, "rev-vdW-DF2": 5.9, "RPBE": 6.7}, "spread_in_decades": 1.1}, {"celsius": 400, "log10_per_second": {"r²SCAN+rVV10": 6.8, "HSE06-D3(BJ)": 6.0, "rev-vdW-DF2": 7.0, "RPBE": 7.6}, "spread_in_decades": 1.0}, {"celsius": 500, "log10_per_second": {"r²SCAN+rVV10": 7.6, "HSE06-D3(BJ)": 6.9, "rev-vdW-DF2": 7.7, "RPBE": 8.3}, "spread_in_decades": 0.8}]}, {"of": "Backwards from the path's end over the saddle.", "rates": [{"celsius": 300, "log10_per_second": {"r²SCAN+rVV10": 3.8, "HSE06-D3(BJ)": 3.3, "rev-vdW-DF2": 4.9, "RPBE": 5.6}, "spread_in_decades": 1.6}, {"celsius": 400, "log10_per_second": {"r²SCAN+rVV10": 5.2, "HSE06-D3(BJ)": 4.7, "rev-vdW-DF2": 6.1, "RPBE": 6.7}, "spread_in_decades": 1.4}, {"celsius": 500, "log10_per_second": {"r²SCAN+rVV10": 6.2, "HSE06-D3(BJ)": 5.8, "rev-vdW-DF2": 7.0, "RPBE": 7.6}, "spread_in_decades": 1.2}]}]}, "states": {"about": "All of these are r²SCAN+rVV10's, unless a key names another method. An atom's number is its place in the cell, and a bonded neighbour is any atom within about 1.3 times the sum of the covalent radii, which at a saddle can be a mere contact. Energies count from the surface before the step, with any arriving gas far away. An imaginary wavenumber is from DFT's curvature along a direction that the optimiser's model gave, so its size is a lower limit. Stiff vibrations are the harmonic ones above 1300 cm⁻¹, of the atoms around the reacting bonds alone. Bader's charges are left out where their basins were doubtful, and on a slab with covalent bonds between like atoms, where their signs can mislead. Löwdin's are on another scale, and are too positive by the electrons that their orbitals miss, as their mean shows. A slab's gap and edges are those of the whole thin slab at its k-points, surface states and underside included, so they aren't the material's own. Those points omit Γ, so they can overstate even the slab's gap, and serve only to compare states. Where a molecule has no bound empty level, its LUMO is a state of its box. The dipole is the whole cell's, and is positive where its positive end is on top.", "in_order": [{"state": "the surface before the step", "is": "a minimum", "bonded_neighbours_Å": {"Ge11": "Ge27 2.44, Ge23 2.44, Ge12 2.53", "Ge12": "Ge24 2.53, Ge28 2.53, Ge11 2.53"}, "loewdin_charges_e": {"Ge11": 0.2, "Ge12": -0.09, "mean of all atoms": 0.03}, "gap_eV": {"r²SCAN+rVV10": 0.72, "HSE06-D3(BJ)": 1.07}, "band_edges_from_the_vacuum_eV": {"r²SCAN+rVV10": {"highest_filled": -5.14, "lowest_empty": -4.41}, "HSE06-D3(BJ)": {"highest_filled": -5.23, "lowest_empty": -4.15}}, "dipole_e_Å": -0.1}, {"state": "the arriving gas", "is": "a molecule of PC₄H₁₁", "lengths_Å": {"P145–H159": 1.42}, "stiff_vibrations_per_cm": [2367, 2375], "bonded_neighbours_Å": {"P145": "H160 1.42, H159 1.42, C146 1.88", "H159": "P145 1.42"}, "loewdin_charges_e": {"P145": 0.2, "H159": 0.01, "mean of all atoms": 0.03}, "homo_lumo_gap_eV": {"r²SCAN+rVV10": 5.8, "HSE06-D3(BJ)": 6.06}}, {"state": "the path's start", "is": "a minimum", "energy_eV": -1.55, "lengths_Å": {"P145–Ge11": 2.37, "H159–Ge12": 3.46, "P145–H159": 1.41}, "stiff_vibrations_per_cm": [2435, 2453], "bonded_neighbours_Å": {"Ge11": "P145 2.37, Ge23 2.48, Ge27 2.48, Ge12 2.59", "Ge12": "Ge28 2.51, Ge24 2.51, Ge11 2.59", "P145": "H159 1.41, H160 1.41, C146 1.84, Ge11 2.37", "H159": "P145 1.41"}, "loewdin_charges_e": {"Ge11": 0.01, "Ge12": -0.16, "P145": 0.6, "H159": 0.05, "mean of all atoms": 0.03}, "gap_eV": {"r²SCAN+rVV10": 0.73, "HSE06-D3(BJ)": 1.08}, "dipole_e_Å": 0.68}, {"state": "the saddle", "is": "a saddle", "energy_eV": -0.66, "lengths_Å": {"P145–Ge11": 2.34, "H159–Ge12": 1.91, "P145–H159": 1.66}, "angles_deg": {"H159–P145–Ge11": 85, "P145–H159–Ge12": 118}, "imaginary_wavenumber_per_cm": 779, "stiff_vibrations_per_cm": [2395], "bonded_neighbours_Å": {"Ge11": "P145 2.34, Ge27 2.44, Ge23 2.45, Ge12 2.53", "Ge12": "H159 1.91, Ge24 2.48, Ge28 2.48, Ge11 2.53", "P145": "H160 1.42, H159 1.66, C146 1.89, Ge11 2.34", "H159": "P145 1.66, Ge12 1.91"}, "loewdin_charges_e": {"Ge11": 0.01, "Ge12": -0.07, "P145": 0.36, "H159": 0.05, "mean of all atoms": 0.03}, "gap_eV": {"r²SCAN+rVV10": 0.7, "HSE06-D3(BJ)": 1.05}, "dipole_e_Å": 0.42}, {"state": "the path's end", "is": "a minimum", "energy_eV": -1.75, "lengths_Å": {"P145–Ge11": 2.33, "H159–Ge12": 1.54, "P145–H159": 3.33}, "stiff_vibrations_per_cm": [2050, 2342], "bonded_neighbours_Å": {"Ge11": "P145 2.33, Ge23 2.47, Ge27 2.48, Ge12 2.50", "Ge12": "H159 1.54, Ge24 2.45, Ge28 2.45, Ge11 2.50", "P145": "H160 1.43, C146 1.88, Ge11 2.33", "H159": "Ge12 1.54"}, "loewdin_charges_e": {"Ge11": 0.06, "Ge12": 0.11, "P145": 0.17, "H159": -0.02, "mean of all atoms": 0.03}, "gap_eV": {"r²SCAN+rVV10": 0.74, "HSE06-D3(BJ)": 1.09}, "dipole_e_Å": 0.08}]}, "structures": {"about": "Positions in Å of the reacting groups and the atoms that hold them, with the vacuum along +z. The slab is periodic in its plane, so two bonded atoms may be printed a cell apart. The minima and saddles are r²SCAN+rVV10's.", "the path's start": "Ge11 8.91 8.00 15.13; Ge12 11.43 8.00 15.71; Ge23 8.12 5.88 14.13; Ge24 11.90 6.13 14.10; Ge27 8.12 10.12 14.13; Ge28 11.90 9.87 14.10; P145 8.45 7.99 17.46; C146 6.78 7.99 18.23; C147 6.93 7.98 19.76; H148 5.94 7.98 20.21; H149 7.46 7.08 20.10; H150 7.47 8.86 20.11; C151 6.07 9.26 17.77; H152 5.05 9.28 18.18; H153 6.59 10.16 18.10; H154 5.98 9.30 16.68; C155 6.06 6.72 17.76; H156 5.05 6.70 18.17; H157 5.97 6.70 16.67; H158 6.58 5.82 18.08; H159 9.12 6.90 18.05; H160 9.12 9.07 18.07", "the saddle": "Ge11 8.74 8.01 15.12; Ge12 11.24 7.98 15.51; Ge23 8.10 5.86 14.12; Ge24 11.90 6.06 14.09; Ge27 8.10 10.14 14.11; Ge28 11.91 9.93 14.12; P145 8.86 8.03 17.46; C146 7.28 7.84 18.47; C147 7.66 7.79 19.95; H148 6.75 7.71 20.55; H149 8.28 6.92 20.18; H150 8.19 8.69 20.26; C151 6.41 9.06 18.17; H152 5.46 8.96 18.72; H153 6.89 9.99 18.48; H154 6.17 9.13 17.11; C155 6.58 6.55 18.04; H156 5.66 6.44 18.62; H157 6.31 6.58 16.98; H158 7.20 5.67 18.21; H159 10.48 7.68 17.23; H160 9.15 9.39 17.67", "the path's end": "Ge11 8.72 7.99 15.36; Ge12 11.21 8.00 15.29; Ge23 8.13 5.91 14.15; Ge24 11.91 6.01 14.05; Ge27 8.12 10.08 14.16; Ge28 11.91 9.99 14.05; P145 8.63 7.74 17.67; C146 6.84 7.96 18.20; C147 6.86 8.02 19.73; H148 5.83 8.11 20.11; H149 7.30 7.12 20.17; H150 7.42 8.88 20.09; C151 6.21 9.23 17.65; H152 5.18 9.33 18.01; H153 6.76 10.12 17.95; H154 6.17 9.21 16.55; C155 6.08 6.71 17.75; H156 5.04 6.76 18.10; H157 6.05 6.64 16.65; H158 6.53 5.80 18.14; H159 11.81 8.01 16.71; H160 9.08 9.06 17.93"}, "run_times": ["relaxations with the learned potential PET-MAD and D3(BJ) (144 atoms): 27 s on 8 vCPUs (AMD EPYC).", "r²SCAN+rVV10 relaxation in our DFT code, with the learned potential PET-MAD choosing the steps, 8 runs (144 to 160 atoms): 70 to 788 s each on 16 vCPUs (AMD EPYC, Intel Xeon).", "r²SCAN+rVV10 single point in our DFT code, with a search for lower electronic states, 11 runs (144 to 160 atoms): 153 to 986 s each on 16 vCPUs (AMD EPYC, AMD EPYC 9755, Intel Xeon).", "search for the step's paths with the learned potential PET-MAD and D3(BJ), 2 runs (160 to 174 atoms): 1,486 to 3,269 s each on 16 vCPUs (AMD EPYC).", "r²SCAN+rVV10 relaxation of a molecule in our DFT code, with the learned potential PET-MAD choosing the steps (16 atoms): 19 s on 8 vCPUs (AMD EPYC).", "r²SCAN+rVV10 single point of a molecule in our DFT code, with a search for lower electronic states (16 atoms): 26 s on 8 vCPUs (AMD EPYC).", "r²SCAN+rVV10 search for saddles and their ends in our DFT code, with the learned potential PET-MAD choosing the steps (160 atoms): 3,944 s on 16 vCPUs (Intel Xeon).", "search for the lowest product with the learned potential PET-MAD and D3(BJ) (160 atoms): 440 s on 16 vCPUs (AMD EPYC).", "rev-vdW-DF2 single point in our DFT code, with a search for lower electronic states, 2 runs (144 to 160 atoms): 159 to 409 s each on 16 vCPUs (AMD EPYC, AMD EPYC 9755).", "RPBE single point in our DFT code, with a search for lower electronic states, 2 runs (144 to 160 atoms): 130 to 411 s each on 16 vCPUs (AMD EPYC, AMD EPYC 9755).", "HSE06-D3(BJ) single point in our DFT code, with a search for lower electronic states (160 atoms): 50 s on one H100.", "rev-vdW-DF2 single point of a molecule in our DFT code, with a search for lower electronic states (16 atoms): 16 s on 8 vCPUs (AMD EPYC).", "RPBE single point of a molecule in our DFT code, with a search for lower electronic states (16 atoms): 11 s on 8 vCPUs (AMD EPYC).", "HSE06-D3(BJ) single point of a molecule in our DFT code, with a search for lower electronic states (16 atoms): 23 s on 8 vCPUs (AMD EPYC).", "HSE06-D3(BJ) single point in our DFT code, with a search for lower electronic states (144 atoms): 44 s on one H200.", "rev-vdW-DF2 single points on 3 structures in our DFT code, with a search for lower electronic states (160 atoms): 675 s on 16 vCPUs (AMD EPYC).", "RPBE single points on 3 structures in our DFT code, with a search for lower electronic states (160 atoms): 768 s on 16 vCPUs (Intel Xeon 6975P-C).", "a run of our DFT code that needed more memory (160 atoms): 642 s on 16 vCPUs (AMD EPYC).", "HSE06-D3(BJ) single points on 3 structures in our DFT code, with a search for lower electronic states (160 atoms): 139 s on one H100.", "r²SCAN+rVV10 force constants by finite differences in our DFT code, 4 runs (144 to 160 atoms): 1,263 to 3,537 s each on 16 vCPUs (AMD EPYC, Intel Xeon).", "r²SCAN+rVV10 force constants by finite differences in our DFT code (16 atoms): 73 s on 8 vCPUs (AMD EPYC)."]}